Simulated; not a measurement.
{"fragment": "CHOH", "formula": "CH2O", "covered_by": "CO*, 10 in the cell, or 9.4 a nm²", "face": "Rh(211)", "about": "Part of a network of reactions for the thermal atomic layer deposition of Rh on itself. The slab was cut from the crystal at rev-vdW-DF2's lattice (a = 3.811 Å), and is 8.4 Å thick, with its lowest 50% of atoms held. It has (111) terraces three atoms wide, between (100) steps. In rev-vdW-DF2's tests of this slab with Cl, CO and an adatom, a finer k-mesh than the energies' moved an energy of adsorption by up to 0.02 eV (1.3%), a wider cell (where the site was the same) by 0.006 eV (0.4%), and more held layers by 0.03 eV (1.7%), where the percentages are of those energies' mean size. The clean slab has no moment in rev-vdW-DF2, but r²SCAN+rVV10 has a magnetic state that is 2 meV an atom lower, which isn't used.", "method": "Plane-wave PAW DFT in our DFT code. rev-vdW-DF2 made the structures and vibrations, from starts that learned potentials proposed, and r²SCAN+rVV10, optB88-vdW and RPBE are single points on those structures. optB88-vdW is close kin to rev-vdW-DF2, so their agreement shows little. RPBE has no dispersion, so it binds large fragments too weakly, to the slab and to each other. A star marks what is adsorbed. Energies are electronic, with no zero-point energy unless they say so. PET-MAD ran with D3 dispersion. The slab is Rh72, with its lowest 36 atoms held, in a cell of 1.07 nm² by 25 Å, with a dipole correction. Its k-mesh is 2×2 shifted for structures and 3×3 for energies, which are extrapolated from a Gaussian smearing of 0.2 eV. Each energy had a search for lower electronic states. rev-vdW-DF2's also tested for a magnet, and the other methods have spin only where it found one. In a bond or a structure the slab's atoms are marked (s) and the layer's (l), and z is from the slab's highest atom under the layer alone. Atoms count as bonded within 1.22 times the sum of their covalent radii plus 0.1 Å, and hollows of different stacking aren't told apart. Wavenumbers are with the slab held still, so by the reduced mass the stretch of a bond to one of its atoms is too low, by up to about half where that atom is much the lighter. The layer is held still too, so the stretch of a heavy atom's bond to one of its light atoms can be several times too low. The layer's copies are spectators, and whatever the equation names is added to them. Every structure has that same count, which stay whole on the slab but are arranged anew, and its energy is taken against the layer alone, as its own search arranged it, which needn't be the lowest way. What is added can squeeze the spectators into the rest of a small cell, which can cost more than on a wide face at this coverage. Only a metal atom that is added, bare or in a complex, may bond to spectators, and not if one of its ligands is their like. Any other bond to one counts as another species, and so as another step. Whether such a layer would form, or last at a process's temperature, isn't tested here.", "the_layer_alone_in_rev-vdW-DF2": {"copies_by_their_bonds": {"C to 2 Rh": 7, "C to 1 Rh": 2, "C to 3 Rh": 1}}, "known_errors": ["Against 9 binding energies of H, O and small molecules on Ru, Rh and Ir, derived from measurements, the mean absolute error was 0.33 eV (29% of the mean size) in rev-vdW-DF2, 0.49 (43%) in r²SCAN+rVV10, 0.33 (29%) in optB88-vdW and 0.29 (25%) in RPBE. In rev-vdW-DF2, all of them were too strong. RPBE's error is mostly that of NH₃ and two alkanes, which it binds too weakly or not at all. In rev-vdW-DF2, 7 differences between them of over 0.2 eV (0.61 on average) were 25% off, and 100% had the right sign. So rev-vdW-DF2 missed our pass mark (0.2 eV and 25%, with differences under 50% off and 85% right in sign). Trends between faces are barely tested. No measured case had a halogen, a precursor or a large ligand, or was on Mo or a compound.", "That check is of clean faces. Among spectators only two values were checked, water's binding among O on Ru and CO's barrier to burning among O on Rh (with 0.44 of a layer, against the measured 0.5), and the mean absolute error was 0.18 eV (20% of the mean size) in rev-vdW-DF2, 0.33 (37%) in r²SCAN+rVV10, 0.18 (21%) in optB88-vdW and 0.27 (30%) in RPBE. These are too few for a pass.", "A lower arrangement may exist. A fragment that is no step's reactant has seldom had such a start.", "Of 161 random states and tops on covered faces, a search twice as long from another seed found one lower by over 0.1 eV for 29 (18%), by 1.12 eV at most, and only a higher one for 25. It found one for 1 of the 2 that had none.", "In 14 random cases with no spin in the narrower cells, VASP's r²SCAN+rVV10 gave the saddles' heights over their two ends within 0.008 eV of this program's on average (1.0% of their mean size), and 0.04 eV at worst."], "search": "The learned potential PET-MAD relaxed 68 starts, and then 32 changes to the lowest. Some were set aside, as it bonded to a spectator (2 starts). Another learned potential relaxed the lowest again. DFT relaxed 5 of the proposed structures.", "reaction": "CH4(g) + H2O(g) → CHOH* + 2 H2(g)", "its_energy_eV": {"covered": {"rev-vdW-DF2": 1.21, "r²SCAN+rVV10": 1.25, "optB88-vdW": 1.28, "RPBE": 2.37, "range": "1.16 eV, 76% of their mean size (0.07 eV without RPBE)", "signs": "agree"}, "clean": {"rev-vdW-DF2": 0.75, "r²SCAN+rVV10": 0.8, "optB88-vdW": 0.75, "RPBE": 1.4}}, "rise_from_the_clean_face_eV": {"rev-vdW-DF2": 0.46, "r²SCAN+rVV10": 0.45, "optB88-vdW": 0.53, "RPBE": 0.97, "range": "0.52 eV, 86% of their mean size (0.08 eV without RPBE)", "signs": "agree"}, "in_rev-vdW-DF2": {"bonded": "C to 2 Rh", "bonded_on_the_clean_face": "C to 2 Rh", "bonds_to_the_slab_Å": {"C1–Rh(s)": [2.07, 2.09]}, "own_bonds_Å": {"C1–H2": 1.1, "C1–O3": 1.32, "O3–H4": 0.99}, "bader_charge_e": 0.14, "bader_charges_e": {"C1": 0.46, "H2": 0.13, "O3": -1.06, "H4": 0.61}, "work_function_eV": {"the_layer_alone": 6.87, "with_it": 6.77}, "wavenumbers_cm-1": "149 199 291 402 481 518 916 1177 1234 1348 2978 3400", "to_the_nearest_spectators_Å": ["H4–O(l) 1.88", "H2–O(l) 2.07", "C1–C(l) 2.74"], "structure_Å": "C1 0.00 0.00 1.58; H2 0.72 0.76 1.91; O3 -0.56 -0.54 2.65; H4 -1.26 -1.21 2.45; Rh(s) 0.81 -1.08 0.01; Rh(s) -1.16 0.68 -0.02; O(l) -2.98 -1.70 1.85; O(l) 2.64 1.39 1.45; C(l) -1.81 2.04 1.34"}, "doubts": ["Some of these results are doubtful; see the notes after them."], "notes_on_the_results": {"doubts": ["In rev-vdW-DF2 1 of 5 starts of CHOH* on the clean face didn't stay as they were. The lowest of those became COH* + H*, 0.42 eV below the given state, which may be short-lived."]}, "run_times": ["a search for a fragment's layers with the learned potential PET-MAD (116 atoms): 4,606 s on 16 vCPUs (AMD EPYC).", "anneals by molecular dynamics, and relaxations with a learned potential, and not DFT (92 atoms): 106 s on one shared H100.", "relaxations with a learned potential, and not DFT, 2 runs (92 to 96 atoms): 2 to 4 s each on one shared H100.", "rev-vdW-DF2 relaxation of a slab in our DFT code, 9 runs (92 to 96 atoms): 129 to 368 s each on 16 vCPUs (AMD EPYC, Intel Xeon).", "rev-vdW-DF2 single point on a slab in our DFT code, with a search for lower electronic states, 3 runs (92 to 96 atoms): 31 to 668 s each on 16 vCPUs (AMD EPYC, Intel Xeon).", "a search for a fragment's poses with the learned potential PET-MAD (76 atoms): 227 s on 16 vCPUs (Intel Xeon).", "a search for a fragment's poses among spectators with the learned potential PET-MAD (96 atoms): 376 s on 16 vCPUs (Intel Xeon).", "r²SCAN+rVV10 single point on a slab in our DFT code, with a search for lower electronic states, 2 runs (92 to 96 atoms): 180 to 217 s each on 16 vCPUs (AMD EPYC).", "optB88-vdW single point on a slab in our DFT code, with a search for lower electronic states, 2 runs (92 to 96 atoms): 70 to 137 s each on 16 vCPUs (AMD EPYC, Intel Xeon).", "RPBE single point on a slab in our DFT code, with a search for lower electronic states, 2 runs (92 to 96 atoms): 92 to 95 s each on 16 vCPUs (AMD EPYC).", "rev-vdW-DF2 force constants of an adsorbate by finite differences in our DFT code (96 atoms): 423 s on 16 vCPUs (AMD EPYC)."]}